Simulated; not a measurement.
{"formula": "Tl4V2O7", "space_group": "P-3m1", "property": "surface energy and band edges", "of": {"face": "(1 0 -1 0)", "termination": "2 Tl, with O at 0.11 Å beneath it as cut"}, "method": {"name": "r²SCAN on a slab, with HSE06 for the band edges that are marked so", "program": "dft", "known_error": "In our tests on ten faces, ionisation energies were on average 0.4 eV off in HSE06 and 0.8 in r²SCAN, and up to 1.1 and 1.7 too low (MgO), and seven faces' affinities 0.3 and 0.4 eV off on average, and up to 0.9 and 1.2; the surface energy is untested."}, "notes": ["The cut breaks 17.4 Tl–O (2.47 to 3.12 Å) bonds per nm², for the two new faces together.", "The slab is bare and stoichiometric. A learned potential (PET-OMat) chose its cut and starting positions, from which r²SCAN relaxed it, with its middle held. A reconstruction may have been missed.", "The remaining notes are on the crystal's structure and ground state.", "In our tests on thirteen oxides of pentavalent V, the gap in r²SCAN was from 13% narrower than the measured one to 30% wider, and more often wider.", "With spin–orbit coupling a gap in r²SCAN is usually too narrow, so it needn't be nearer the real one than the gap without."], "values": {"surface_energy_J_per_m2": 0.27, "ionisation_energy_eV": 5.73, "electron_affinity_eV": 3.07, "ionisation_energy_hse06_eV": 5.87, "electron_affinity_hse06_eV": 2.62, "gap_at_face_eV": 2.66, "tensile_surface_stress_averaged_over_directions_N_per_m": 0.5, "outer_atoms_move_out_from_slab_middle_A": {"Tl": -0.2}}, "structure": {"cell": {"a": 5.955, "c": 7.734}, "sites": [["Tl", "2d", "1/3", "2/3", 0.0873], ["Tl", "2d", "1/3", "2/3", 0.5778], ["V", "2c", 0, 0, 0.2327], ["O", "1a", 0, 0, 0], ["O", "6i", 0.1556, 0.8444, 0.3014]], "relaxed_in": "r²SCAN", "starting_structure": "a measured one from the Crystallography Open Database", "slab": {"atoms": 39, "thickness_A": 15.5, "surface_cell": {"a": 5.96, "b": 7.73, "gamma": 90.0}}}, "ground_state": {"method": "r²SCAN", "program": "dft", "energy_above_hull_meV_per_atom": 0, "magnetic_order": "none"}, "notes_on_the_results": {"notes": ["The values leave out spin–orbit coupling, which takes the crystal's gap from 2.66 to 2.48 eV, and can move both band edges."]}, "run_times": {"this_property": ["The learned potential PET-OMat, first guess at the structure, which DFT may not use (13 atoms): 12 s on 4 vCPUs (AMD EPYC).", "The learned potential PET-OMat, screening and relaxations of candidate slabs, 3 runs (at most 128 atoms): from 1.7 min (1 face) to 10 min (12 faces) on 16 vCPUs (AMD EPYC), summing to 15 min.", "r²SCAN relaxation in a fixed cell, 6 runs (9 k-points, cell with vacuum): from 9 s (26 atoms, 5 steps) to 43 s (65 atoms, 7 steps) on 16 vCPUs, summing to 2.5 min.", "r²SCAN single point, 7 runs: from 7 s (13 atoms, 4×4×4 k-mesh) to 26 s (26 atoms, 12 k-points, cell with vacuum) on 4 vCPUs (AMD EPYC), summing to 2.0 min.", "r²SCAN single point, 5 runs (cell with vacuum): from 14 s (39 atoms, 9 k-points) to 31 s (65 atoms, 16 k-points) on 16 vCPUs (AMD EPYC), summing to 1.7 min.", "r²SCAN single point with band energies, 3 runs (cell with vacuum): from 27 s (39 atoms, 12 k-points, bands at 22 k-points) to 61 s (65 atoms, 16 k-points, bands at 18 k-points) on 16 vCPUs (AMD EPYC), summing to 2.2 min.", "r²SCAN single point with band energies (13 atoms, 36 k-points, bands at 1 k-point): 5 s on 4 vCPUs (AMD EPYC).", "HSE06 single point with band energies (13 atoms, 36 k-points, bands at 1 k-point): 13 s on 16 vCPUs (AMD EPYC).", "HSE06 single point, 3 runs (cell with vacuum): from 30 s (26 atoms, 6 k-points) to 69 s (39 atoms, 9 k-points) on 16 vCPUs (AMD EPYC), summing to 2.2 min.", "Together these used 6.6 vCPU-hours.", "These runs were for 3 cuts of its faces together."]}}